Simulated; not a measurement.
{"formula": "ZnNbO3F", "space_group": "C2/m", "property": "elastic stiffness", "method": {"name": "r²SCAN, from the stresses under strains of about 1% with the atoms relaxed, at 0 K", "program": "dft", "known_error": "In our tests of r²SCAN on semiconductors and insulators without moments, the bulk modulus was typically 6% from the measured one (167 crystals), and the shear modulus 4%, mostly too high (57)."}, "notes": ["The constants are the independent ones, in Voigt's notation, with x along a and y in the plane of a and b.", "The first three moduli are a polycrystal's, as Hill's means of Reuss's and Voigt's bounds, and they give the sound speeds and the Debye temperature. The hydrostatic bulk modulus is a single crystal's, in the limit of zero pressure. The minimum conductivity is Cahill's estimate of what vibrations alone would carry in the same solid fully disordered, at high temperature, and isn't the crystal's.", "An elastically stable crystal can still have unstable vibrations.", "The remaining notes are on the crystal's structure and ground state.", "In a wide-gap oxide of Ti, V, Nb, Ta, Mo or W, the gap in r²SCAN is typically 0 to 15% below the measured edge of absorption, by our tests."], "caution": "Some of these results are doubtful; see the notes after them.", "structure": {"cell": {"a": 13.351, "b": 3.801, "c": 6.634, "beta": 107.28}, "sites": [["Zn", "4i", 0.0891, 0, 0.203], ["Nb", "4i", 0.1824, 0, 0.7856], ["O", "4i", 0.0661, 0, 0.8831], ["O", "4i", 0.1286, 0, 0.5078], ["O", "4i", 0.2748, 0, 0.1481], ["F", "4i", 0.3467, 0, 0.7843]], "relaxed_in": "r²SCAN", "starting_structure": "a calculated one from the Open Quantum Materials Database"}, "values": {"bulk_modulus_GPa": 137, "shear_modulus_GPa": 31.6, "young_modulus_GPa": 87.9, "poisson_ratio": 0.39, "elastically_stable": true, "elastic_constants_GPa": {"C11": 170, "C12": 97.3, "C13": 104, "C22": 217, "C23": 103, "C33": 264, "C44": 37.8, "C55": 32.3, "C66": 15.0, "C15": 10.5, "C25": -3.1, "C35": -5.1, "C46": -14.4}, "density_g_per_cm3": 4.66, "hydrostatic_bulk_modulus_GPa": 134, "bulk_modulus_bounds_GPa": [134, 140], "shear_modulus_bounds_GPa": [23.0, 40.1], "universal_anisotropy_index": 3.8, "bulk_over_shear_modulus": 4.34, "young_moduli_along_x_y_z_GPa": [105, 151, 186], "linear_compressibilities_along_x_y_z_per_TPa": [3.81, 2.21, 1.41], "longitudinal_sound_speed_km_per_s": 6.2, "transverse_sound_speed_km_per_s": 2.6, "mean_sound_speed_km_per_s": 2.94, "debye_temperature_K": 369, "minimum_lattice_thermal_conductivity_W_per_m_K": 1.1}, "ground_state": {"method": "r²SCAN", "program": "dft", "energy_above_hull_meV_per_atom": 21, "magnetic_order": "none"}, "notes_on_the_results": {"notes": ["The crystal is so anisotropic that its polycrystal's shear modulus, and what follows from that, is only a rough guide.", "The remaining notes are on the crystal's structure and ground state.", "The crystal's relaxation began in space group P-1 with 12 atoms in the primitive cell, and ended within 0.03 Å of the higher symmetry of space group C2/m."]}, "run_times": {"this_property": ["r²SCAN relaxation in a fixed cell for the elastic constants, 13 runs (12 atoms, 128 k-points): from 9 s (1 step) to 21 s (6 steps) on 16 vCPUs (AMD EPYC), summing to 3.4 min."]}}